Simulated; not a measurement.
{"formula": "MgSiAs2", "space_group": "I-42d", "property": "surface energy and band edges", "of": {"face": "(0 0 1)", "terminations": ["2 As, with MgSi at 1.34 Å beneath it as cut", "MgSi, with 2 As at 1.34 Å beneath it as cut"]}, "method": {"name": "r²SCAN on a slab", "program": "dft"}, "notes": ["The cut breaks 5.7 Mg–As (2.62 Å) and 5.7 Si–As (2.36 Å) bonds per nm², for the two new faces together.", "The slab's two sides differ, so its energy and stress are their means, and any pair of numbers is in the order of the terminations.", "The slab is bare and stoichiometric. A learned potential (PET-OMat) chose its cut.", "The remaining notes are on the crystal's structure and ground state.", "The gap in r²SCAN is typically 20 to 30% too narrow, by our tests."], "caution": "Some of these results are doubtful; see the notes after them.", "structure": {"cell": {"a": 5.917, "c": 10.686}, "sites": [["Mg", "4a", 0, 0, 0], ["Si", "4b", 0, 0, 0.5], ["As", "8d", 0.2865, 0.25, 0.125]], "relaxed_in": "r²SCAN", "starting_structure": "a calculated one from the Materials Project", "slab": {"atoms": 32, "thickness_A": 21.4, "surface_cell": {"a": 5.92, "b": 5.92, "gamma": 90.0}}}, "values": {"mean_surface_energy_J_per_m2": null, "ionisation_energy_eV": null, "electron_affinity_eV": null}, "ground_state": {"method": "r²SCAN", "program": "dft", "energy_above_hull_meV_per_atom": 0, "magnetic_order": "none"}, "notes_on_the_results": {"notes": ["As cut, the slab has an electric field inside, from a polar cut or from charge that passes between its sides, and it wasn't relaxed. Another termination of this face needn't have one. Such a field tilts a slab's levels, and makes its energy depend on its thickness. So its figures are unreliable, and none is given as a value."], "on_the_method": {"known_error": "None applies, since it gives no value."}}, "run_times": {"this_property": ["The learned potential PET-OMat, first guess at the structure, which DFT may not use (8 atoms): 8 s on 4 vCPUs (Intel Xeon).", "The learned potential PET-OMat, screening and relaxations of candidate slabs, 3 runs (at most 128 atoms): from 50 s (1 face) to 6.0 min (13 faces) on 16 vCPUs, summing to 7.7 min.", "r²SCAN relaxation in a fixed cell, 8 runs (cell with vacuum): from 35 s (24 atoms, 9 k-points, 3 steps) to 12 min (64 atoms, 12 k-points, 6 steps) on 16 vCPUs (AMD EPYC), summing to 34 min.", "r²SCAN single point, 9 runs: from 11 s (8 atoms, 54 k-points) to 4.0 min (8 atoms, 1,040 k-points) on 4 vCPUs, summing to 10 min.", "r²SCAN single point, 19 runs: from 12 s (16 atoms, 105 k-points) to 8.3 min (64 atoms, 48 k-points, cell with vacuum) on 16 vCPUs, summing to 30 min.", "r²SCAN single point with band energies, 4 runs (cell with vacuum): from 3.1 min (40 atoms, 9 k-points, bands at 20 k-points) to 5.2 min (64 atoms, 15 k-points, bands at 18 k-points) on 16 vCPUs, summing to 18 min.", "r²SCAN single point with band energies (8 atoms, 75 k-points, bands at 1 k-point): 10 s on 4 vCPUs (Intel Xeon).", "HSE06 single point with band energies (8 atoms, 75 k-points, bands at 3 k-points): 28 s on 16 vCPUs (AMD EPYC).", "HSE06 single point, 4 runs (cell with vacuum): from 1.8 min (24 atoms, 4 k-points) to 1.8 h (48 atoms, 6 k-points) on 16 vCPUs (AMD EPYC), summing to 2.5 h.", "Together these used 65 vCPU-hours.", "These runs were for 6 cuts of its faces together."]}}